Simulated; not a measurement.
{"formula": "Sr4MnPdO8", "space_group": "Cmmm", "property": "electric field gradients and quadrupole couplings", "method": {"name": "r²SCAN+U (U = 1.7 eV on Mn)", "program": "dft", "known_error": "In our tests on 74 crystals, none a known magnet or with a U, 83 quadrupole couplings lay typically 10% from the measured ones, but small ones can be far off, and in four salts with nearly degenerate d orbitals Fe's Mössbauer splittings were mostly 1.6 to 3 times too large."}, "notes": ["The gradients are for atoms at rest. Vzz is the tensor's principal value of largest size. A coupling is the size of eQVzz/h, for the isotope's tabulated quadrupole moment Q (Stone, IAEA, INDC(NDS)-0833, 2021). A site's number counts its element's sites in the structure's order.", "The gradients are those of the magnetic state, whose order, uneven filling of the orbitals or slight distortion can give a site a gradient or an asymmetry that the structure's symmetry forbids. Where it makes a site's atoms differ, the largest is given. An NQR line leaves out the hyperfine field of that order, which would split it.", "The remaining notes are on the crystal's structure and ground state.", "r²SCAN+U can choose the wrong magnetic order, or give one to a crystal that really has none."], "caution": "Some of these results are doubtful; see the notes after them.", "values": {"sites": {"Sr1": {"Vzz_1e21_V_per_m2": -2.31, "asymmetry": 0.51, "isotope": "87Sr", "quadrupole_coupling_size_MHz": 17.0, "highest_NQR_line_MHz": 2.77}, "Sr2": {"Vzz_1e21_V_per_m2": -2.23, "asymmetry": 0.53, "isotope": "87Sr", "quadrupole_coupling_size_MHz": 16.5, "highest_NQR_line_MHz": 2.68}, "Mn": {"Vzz_1e21_V_per_m2": -4.49, "asymmetry": 0.0, "Vzz_axis": "along b (towards a neighbouring O)", "isotope": "55Mn", "quadrupole_coupling_size_MHz": 35.8, "highest_NQR_line_MHz": 10.7}, "Pd": {"Vzz_1e21_V_per_m2": null}, "O1": {"Vzz_1e21_V_per_m2": 6.76, "asymmetry": 0.01, "isotope": "17O", "quadrupole_coupling_size_MHz": 4.18, "highest_NQR_line_MHz": 1.26}, "O2": {"Vzz_1e21_V_per_m2": 12.2, "asymmetry": 0.01, "isotope": "17O", "quadrupole_coupling_size_MHz": 7.55, "highest_NQR_line_MHz": 2.27}, "O3": {"Vzz_1e21_V_per_m2": 16.4, "asymmetry": 0.07, "isotope": "17O", "quadrupole_coupling_size_MHz": 10.1, "highest_NQR_line_MHz": 3.04}}}, "structure": {"cell": {"a": 5.466, "b": 12.489, "c": 5.468}, "sites": [["Sr", "4i", 0, 0.3557, 0], ["Sr", "4j", 0, 0.1428, 0.5], ["Mn", "2a", 0, 0, 0], ["Pd", "2c", 0.5, 0, 0.5], ["O", "4i", 0, 0.1554, 0], ["O", "4j", 0, 0.3379, 0.5], ["O", "8o", 0.2445, 0, 0.2439]], "relaxed_in": "r²SCAN+U (U = 1.7 eV on Mn)", "starting_structure": "a calculated one, made by putting other elements into a structure from the Materials Project or the Crystallography Open Database and relaxing it with the learned potential PET-OMat"}, "ground_state": {"method": "r²SCAN+U", "program": "dft", "energy_above_hull_meV_per_atom": 22, "magnetic_order": "ferromagnetic", "kind_of_order_is_decided_in_this_method": false}, "notes_on_the_results": {"notes": ["In 10²¹ V/m², Vzz comes out as −6.66 (asymmetry 0.00) at Pd. That isn't given as a value, since it's what is left of large parts that cancel, on which our codes have disagreed.", "At Mn, a coarser mesh of k-points changes the gradient by 6%.", "By Löwdin's projections, Mn's d orbitals hold 5.00 electrons, and dxy + dx²−y² − (dxz + dyz)/2 − dz² is −0.10, with z along the axis of Vzz. These counts move charge from anions to cations, so they compare only between sites with like neighbours, and to about 0.03 electron. A positive imbalance makes Vzz more positive, but uneven p orbitals, which aren't counted, often outweigh it.", "At Sr1, Sr2, O1, O2 and O3, a coarser mesh of k-points may change the gradient by up to a quarter, or by 0.04 × 10²¹ V/m² where it is small.", "The remaining notes are on the crystal's structure and ground state.", "The magnetic order is undecided, since the lowest states are too close to rank with confidence.", "The electrons with a U may settle in several states, and this is the lowest that a search found in this cell.", "The crystal comes out as a metal with its U, which suits insulators: a U favours moments, and an order of charges or orbitals that would open a gap can be missed."]}, "run_times": {"this_property": ["r²SCAN+U single point with electric field gradients, 2 runs (14 atoms, spin-polarised): 35 s (480 k-points) and 68 s (1,050 k-points) on 16 vCPUs (AMD EPYC).", "r²SCAN+U single point (14 atoms, 480 k-points, spin-polarised): 34 s on 16 vCPUs (AMD EPYC).", "Together these used 37 vCPU-minutes."]}}